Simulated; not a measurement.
{"formula": "ZnFeSnO4", "space_group": "P4_122", "property": "Mössbauer parameters", "of": {"nucleus": "119Sn"}, "method": {"name": "r²SCAN", "program": "dft", "known_error": "In our tests its isomer shifts missed 27 measured ones by 0.12 mm/s on average, and its splittings were typically a quarter off, and too large for tin(II)."}, "notes": ["The parameters are for atoms at rest. Velocities are for the γ ray of 23.87 keV. They are calculated without the U, on the structure and in the magnetic order that r²SCAN+U gave. The splitting has the sign of eQVzz, for the excited level's tabulated quadrupole moment Q of −132 mb (Stone, IAEA, INDC(NDS)-0833, 2021).", "The hyperfine field rests on the calculated magnetic order, leaves out its orbital and dipolar parts, and isn't given as a value. At Sb in Pd₂MnSb it was 15% too large (Phys. Rev. C 13, OSTI 7362589).", "The isomer shift is against CaSnO₃ or SnO₂, from the density at the nucleus by a straight line that is fitted to the measured shifts of 27 sites. How well it ranks similar crystals hasn't been tested.", "Spin–orbit coupling is left out, which can move the gradients at and beside Sn. In our tests it moved some heavy elements' by next to nothing, and Bi's in Bi₂Se₃ by over half.", "The gradients are those of the magnetic state, whose order, uneven filling of the orbitals or slight distortion can give a site a gradient or an asymmetry that the structure's symmetry forbids.", "The remaining notes are on the crystal's structure and ground state.", "In our tests on oxides, the gap in r²SCAN with a U missed measured ones by 0.5 eV on average, and was about as often too wide as too narrow.", "r²SCAN+U can choose the wrong magnetic order, or give one to a crystal that really has none."], "caution": "Some of these results are doubtful; see the notes after them.", "values": {"sites": {"Sn": {"isomer_shift_mm_per_s": 0.3, "quadrupole_splitting_mm_per_s": -0.24, "Vzz_1e21_V_per_m2": 2.74, "asymmetry": 0.54, "Vzz_axis": "at 63° to its shortest bond (to O)", "contact_hyperfine_field_T": null}}}, "structure": {"cell": {"a": 6.199, "c": 8.56}, "sites": [["Zn", "4c", 0.256, 0.256, 0.375], ["Fe", "4a", 0, 0.2301, 0], ["Sn", "4b", 0.5, 0.234, 0], ["O", "8d", 0.0082, 0.2598, 0.7544], ["O", "8d", 0.2605, 0.4761, 0.9912]], "relaxed_in": "r²SCAN+U (U = 2.5 eV on Fe)", "starting_structure": "a calculated one from the Open Quantum Materials Database"}, "ground_state": {"method": "r²SCAN+U", "program": "dft", "energy_above_hull_meV_per_atom": 0, "magnetic_order": "antiferromagnetic"}, "notes_on_the_results": {"notes": ["At Sn the calculation gives a contact hyperfine field of zero.", "By Löwdin's projections, Sn's valence shell holds 0.86 s and 1.52 p electrons, of which the p orbital along the axis of Vzz holds 0.51 electrons, and the two across it 0.51 each on average. These counts move charge from anions to cations, so they compare only between sites with like neighbours, and to about 0.03 electron. In our tests an imbalance of under 0.2 electron followed the gradient poorly. In a few test crystals an s electron was worth about +3.6 mm/s of shift, and a p electron −0.4.", "By the DFT code in r²SCAN the crystal is a metal, with moments of up to 3.43 μB, so these values are of another state than the DFT code's in r²SCAN+U.", "The remaining notes are on the crystal's structure and ground state.", "The lowest calculated mixture of competing phases rests on the fitted energy of Fe, with which that metal's compounds are usually off by 0.1 eV for each of its atoms, and seldom by over 0.3. Alloys and other metal-rich compounds of Fe are left out in r²SCAN+U, and one of them might lower the mixture.", "The electrons with a U may settle in several states, and this is the lowest that a search found in this cell."]}, "run_times": {"this_property": ["r²SCAN single point, 3 runs (56 atoms, spin-polarised): from 68 s (3×3×3 k-mesh) to 4.9 min (128 k-points) on 16 vCPUs (AMD EPYC), summing to 10 min.", "r²SCAN single point with electric field gradients, 2 runs (56 atoms, spin-polarised): 3.6 min (5×5×5 k-mesh) and 4.1 min (150 k-points) on 16 vCPUs.", "Together these used 4.7 vCPU-hours."]}}